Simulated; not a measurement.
{"formula": "Y2IrPtAl4", "space_group": "Amm2", "property": "plasma frequency and Fermi velocity", "method": {"name": "r²SCAN", "program": "The DFT code and BoltzTraP2 26.3.1", "known_error": "In our tests on 28 metals, its plasma frequencies missed the measured ones by 13% in the median and were mostly too high, most of all in the magnets Fe and FeSn, at 1.7 and 2.6 times the measured."}, "notes": ["BoltzTraP2 interpolated the bands from 228 irreducible k-points. The sums over the Fermi surface are at 300 K, without spin–orbit coupling. The plasma frequency is Drude's, unscreened. All electrons are taken to have one mean free path λ, which isn't calculated. Correlations that make electrons heavier are left out."], "structure": {"cell": {"a": 7.044, "b": 4.185, "c": 10.356}, "sites": [["Y", "2a", 0, 0, 0], ["Y", "2b", 0.5, 0, 0.1308], ["Ir", "2a", 0, 0, 0.2784], ["Pt", "2b", 0.5, 0, 0.8505], ["Al", "4c", 0.1932, 0, 0.7201], ["Al", "4c", 0.3033, 0, 0.4102]], "relaxed_in": "r²SCAN", "starting_structure": "a calculated one from the Open Quantum Materials Database"}, "values": {"plasma_frequency_eV": 3.9, "rms_fermi_velocity_1e5_m_per_s": 4.51, "resistivity_times_mean_free_path_1e-16_ohm_m2": 16.1, "lowest_plasma_frequency_eV": 3.11, "highest_plasma_frequency_eV": 4.78, "resistivity_times_mean_free_path_along_best_axis_1e-16_ohm_m2": 11.2, "resistivity_times_mean_free_path_along_worst_axis_1e-16_ohm_m2": 24.1}, "ground_state": {"method": "r²SCAN", "program": "dft", "energy_above_hull_meV_per_atom": 29, "magnetic_order": "none"}, "notes_on_the_results": {"notes": ["The plasma frequency is 4.78 eV along b, 3.61 along c and 3.11 along a, with a root mean square of 3.90. On their own k-mesh, these sums have 0.54 states per eV and atom at the Fermi level.", "The resistivity times λ is 11.2 × 10⁻¹⁶ Ω m² along b, 18.0 along c and 24.1 along a, with a harmonic mean of 16.1."]}, "run_times": {"this_property": ["r²SCAN single point with band energies (8 atoms, 288 k-points, bands at 102 k-points): 22 s on 4 vCPUs (AMD EPYC).", "r²SCAN single point with band energies, 2 runs (8 atoms, 288 k-points): 9 s (bands at 228 k-points) and 14 s (bands at 320 k-points) on 16 vCPUs (AMD EPYC).", "BoltzTraP2, band interpolation and Boltzmann transport, 2 runs (8 atoms, 5 bands): 4 s (228 irreducible k-points) and 6 s (102 irreducible k-points) on 4 vCPUs (AMD EPYC).", "Together these used 8.3 vCPU-minutes."]}}